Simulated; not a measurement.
{"formula": "Ag3IrF7", "space_group": "Cm", "property": "relaxed structure and formation energy", "method": {"name": "r²SCAN", "program": "Our DFT code, and our DFT code for spin–orbit coupling, in r²SCAN's locally collinear form", "known_error": "On oxides and halides in our tests, it missed measured formation enthalpies by 0.07 eV per atom and volumes by 1% on average. Its competing phases and elements may have used any of our builds. Put on one zero, their energies agreed within 0.13 meV per atom in nine of ten, but about one magnetic run in fifty ended in another state."}, "notes": ["A learned potential took the relaxation's first steps, and DFT finished it. No distortion of lower symmetry was looked for, except any that an order of spins or orbitals brings, so the crystal may be unstable against one.", "The values with spin–orbit coupling rest on a further run, with no atom moved and the spins started along c. All the others leave it out. In our tests on six compounds, our DFT code and VASP differed by 0.01 eV per atom on average in the coupling's effect on the formation energy.", "The hull is built from a list of measured and predicted phases of these elements, in the same method. Most of those were relaxed by a learned potential and then loosely by DFT, which in a few left the potential's cell as it was.", "In our tests the cohesive energies of 22 transition metals missed by 0.4 eV per atom on average, and a compound carries its elements' errors in proportion.", "A label such as Ag1 counts that element's sites, in the structure's order.", "The formation energy is relative to fcc Ag, fcc Ir and F₂ molecules.", "Our list of phases has no other structure of this formula, so none was compared.", "Its two gaps alone don't show whether spin–orbit coupling has inverted the bands.", "The magnetic orders were compared without spin–orbit coupling, which is strong on Ir, and can change which is lowest.", "r²SCAN can choose the wrong magnetic order, or give one to a crystal that really has none."], "caution": "Some of these results are doubtful; see the notes after them.", "structure": {"cell": {"a": 8.263, "b": 7.497, "c": 5.935, "beta": 119.94}, "sites": [["Ag", "2a", 0, 0, 0], ["Ag", "4b", 0.0219, 0.2313, 0.4138], ["Ir", "2a", 0.5185, 0, 0.9295], ["F", "2a", 0.0332, 0, 0.6497], ["F", "2a", 0.3961, 0, 0.1457], ["F", "2a", 0.6548, 0, 0.7325], ["F", "4b", 0.1757, 0.3124, 0.1609], ["F", "4b", 0.3649, 0.1863, 0.7011]], "relaxed_in": "r²SCAN", "before_relaxation": {"source": "a calculated one from the Alexandria database", "space_group": "Cm", "cell": {"a": 8.493, "b": 7.665, "c": 6.099, "beta": 120.46}, "sites": [["Ag", "2a", 0, 0, 0], ["Ag", "4b", 0.0256, 0.2294, 0.4264], ["Ir", "2a", 0.523, 0, 0.9476], ["F", "2a", 0.0326, 0, 0.6532], ["F", "2a", 0.4052, 0, 0.1582], ["F", "2a", 0.6555, 0, 0.7567], ["F", "4b", 0.176, 0.3098, 0.1778], ["F", "4b", 0.3713, 0.1875, 0.7204]]}}, "values": {"formation_energy_eV_per_atom": -1.411, "energy_above_hull_meV_per_atom": 17, "cohesive_energy_eV_per_atom": 3.4, "band_gap_eV": 0.28, "gap_is_direct": true, "least_direct_gap_eV": 0.28, "density_g_per_cm3": 6.76, "volume_Å3_per_atom": 14.48, "magnetic_order": "ferromagnetic", "kind_of_order_is_decided_in_this_method": false, "net_moment_μB_per_formula_unit": 1.0, "formation_energy_with_spin_orbit_eV_per_atom": -1.434, "band_gap_with_spin_orbit_eV": 0.48, "dimensions_of_bonding": 3, "is_polar": true, "nearest_neighbours_Å": {"Ir–F": 1.92, "Ag–F": 2.2}, "neighbours": {"Ag1": "7 F at 2.23 to 2.94 Å and 2 Ag at 2.94 Å", "Ag2": "7 F at 2.20 to 2.68 Å and 1 Ag at 2.94 Å", "Ir": "6 F (2 at 1.92, 2 at 1.94 and 2 at 1.99 Å) [IrF₆ octahedron, angles 85 to 95°]", "F1": "3 Ag (2 at 2.20 and 1 at 2.23 Å)", "F2": "1 Ir at 1.99 Å and 2 Ag at 2.45 Å", "F3, F4 and F5": "1 Ir at 1.92 to 1.99 Å and 3 Ag at 2.48 to 2.82 Å"}, "shortest_distances_of_other_pairs_Å": {"Ag–Ir": 3.5}, "lowest_mixture_of_other_formulas": [{"formula": "Ag2IrF6", "space_group": "P4_2/mnm", "share_of_atoms": 0.818, "formation_energy_eV_per_atom": -1.488, "structure_is_from": "OQMD"}, {"formula": "AgF", "space_group": "P6_3/mmc", "share_of_atoms": 0.182, "formation_energy_eV_per_atom": -1.159, "structure_is_from": "our own calculations"}], "energy_above_that_mixture_meV_per_atom": 17}, "notes_on_the_results": {"notes": ["Another state ties with parallel spins, which are shown by convention.", "The lowest orders that were compared lie within 1 meV per magnetic atom of each other, so in this method the crystal would order only below about 10 K, if at all, unless other pairs of spins couple more strongly.", "Through its 7 F, each Ag shares edges with 6 Ag and 2 Ir, and corners with 2 Ag and 2 Ir. Through its 6 F, Ir shares edges with 6 Ag, and corners with 6 Ag.", "The AgF in the mixture lies 20 meV per atom below a measured form, which is in space group Fm-3m (COD 9008598).", "The magnetic order is undecided, since the lowest states are too close to rank with confidence.", "The gap depends on the order: in r²SCAN and on the same k-points, another state, with opposed spins and no net moment, has a gap that is 0.10 eV wider.", "The band gap is direct, at a point near k = (0.83, 0, −0.03). Both edges of the gap belong to the minority spin. Here k is in the reciprocal axes of the conventional cell.", "Without a U, the gap in r²SCAN of a compound with moments on an open d shell can be several times too narrow.", "Spin–orbit coupling takes its largest spin moment from 0.47 to 0.06 μB.", "The two runs' gaps are 0.48 eV with the coupling and 0.31 eV without it. The gap with the coupling is given as it stands, so its difference from the ground state's own gap includes the change of PAW data.", "With spin–orbit coupling, Ir's spin density can point many ways within each atom, and r²SCAN has no unique form for that. The run with it takes the locally collinear form, which follows the spin's direction at each point. The gap and Ir's spin can depend strongly on that choice, and on the code. The projected form, which is our DFT code's default and takes only the spin along one axis, tends to give narrower gaps, and the multicollinear form wider ones. None is known to be the most accurate. We haven't tested this form's energies or densities of states against another code."]}, "run_times": {"relaxation_and_ground_state": ["The learned potential PET-MAD, first guess at the structure, which DFT may not use (11 atoms): 19 s on 4 vCPUs (AMD EPYC).", "Our DFT code, r²SCAN single point, 4 runs (11 atoms): from 12 s (120 k-points, light settings) to 32 s (128 k-points, spin-polarised, light settings) on 4 vCPUs (AMD EPYC), summing to 1.7 min.", "Our DFT code, r²SCAN single point, 6 runs (spin-polarised): from 19 s (22 atoms, 60 k-points, light settings) to 28 s (22 atoms, 64 k-points, light settings) on 16 vCPUs (AMD EPYC), summing to 2.4 min.", "Our DFT code, r²SCAN relaxation, 5 runs (spin-polarised): from 23 s (11 atoms, 245 k-points, 2 steps) to 38 s (22 atoms, 144 k-points, 2 steps) on 16 vCPUs (AMD EPYC), summing to 2.5 min.", "Our DFT code, r²SCAN single point with band energies, 2 runs (11 atoms, 288 k-points, spin-polarised): 25 s (bands at 28 k-points) and 39 s (bands at 223 k-points) on 16 vCPUs (AMD EPYC).", "Our DFT code, r²SCAN single point with band energies (11 atoms, 80 k-points, bands at 19 k-points, spin-polarised): 59 s on 4 vCPUs (Intel Xeon).", "Our DFT code, r²SCAN+SOC single point with band energies (11 atoms, 80 k-points, bands at 19 k-points, with a search for the band edges over many further k-points): 3.6 min on 4 vCPUs (Intel Xeon).", "Together these used 2.0 vCPU-hours."]}}